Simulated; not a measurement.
{"title": "On bare rutile TiO₂(110), BF₃ hands one F to one Ti atom, while the rest of it bonds to an O atom", "sort": "barrier of a ligand's transfer to an oxide", "process": "A model of a step in thermal atomic layer etching. Materials and reagents are varied systematically, so this pair needn't be a known or workable etch.", "equation": "O* + BF₃ → O–BF₂* + F*", "notation": "A star marks what is bound to the surface. Each gas is the one written molecule, though some would condense or form dimers, as those of Al and Ga do strongly.", "surface": "bare rutile TiO₂(110). The reacting atom is one of the top Ti atoms, chosen for its low coordination. It starts with 5 O as neighbours. Only paths that hand the ligand to that atom were searched.", "series": [{"series": "On oxides, BF₃ hands one F to a metal atom, while the rest of it bonds to an O atom", "what_changes": "the surface", "here": "bare rutile TiO₂(110)"}, {"series": "On the (110) face of a rutile dioxide, BF₃ hands one F to a metal atom, while the rest of it bonds to an O atom", "what_changes": "the compound", "here": "TiO₂"}, {"series": "On bare rutile TiO₂(110), a reagent hands one F to one Ti atom, while the rest of it bonds to an O atom", "what_changes": "the reagent", "here": "BF₃"}], "method": {"slab": "The slab was cut from the bulk crystal, with 3 trilayers, of which the lowest is held. Its back has split water, which stands in for the crystal below. For this record DFT relaxed all but the 54 held atoms of the slab's 126 (Ti₃₆H₁₂O₇₈), in a periodic cell of 10.97 by 10.97 Å at 72° (1.15 nm²) that is 27.5 Å high.", "dft": "Plane-wave PAW DFT, with a cutoff of 570 eV (around which the plane waves fade out), the Γ point alone, Gaussian smearing of 0.02 eV and a dipole correction. Each gas is one molecule in a box, at the same cutoff. Structures were converged on r²SCAN+rVV10's own forces, to 0.03 eV/Å unless a doubt says otherwise, by our optimiser, in which a learned potential only chooses the next point. Each energy is then a single point with a search for lower electronic states, magnetic ones included. The values in HSE06-D3(BJ), rev-vdW-DF2, RPBE and ωB97M-V are such single points on r²SCAN+rVV10's structures, and not those methods' own minima or saddles. RPBE has no dispersion term, so can put a state that dispersion binds, as it does a large adsorbed molecule, far too high.", "search": "Paths were searched with the potential PET-MAD (PET-MAD-S 1.6, learned from r²SCAN without spin), with D3(BJ) added. From 24 choices of reacting atoms it relaxed 192 poses with the bonds half made, tried to climb from 7 of them to saddles, and drove the bonds from 20 other starts, and found 25 paths, repeats included. The choices were of these sorts: B goes to a bridging O that isn't bonded to that Ti atom; B goes to a bridging O of the same Ti atom. One of the lowest paths was then tried in DFT. A lower path, or another reaction altogether, may exist. Any barrier between the gas and the path's start wasn't searched for in DFT.", "zero_point_terms": "They are harmonic, from the vibrations of 13 atoms at and around the reacting bonds, with all the others held."}, "known_errors": ["This sort of step hasn't been checked against measurements on surfaces.", "A search with twice the effort and another seed led DFT to a highest saddle or a product over 0.1 eV lower in 8 of 28 repeated cases (by up to 1.19 eV), and to another sort of outcome in 3. On bare oxides alone, it found a lower one in 4 of 7. A finer k-mesh changed 14 cases' energies by 0.003 eV on average (0.4% of their mean size), and by at most 0.01.", "Molecules and crystals passed our check of the changes between like cases, against measured or tabulated enthalpies, which include the vibrations that these energies lack. r²SCAN+rVV10's mean errors, with their shares of the enthalpies' mean size, were 0.17 eV (5%) for 19 sublimations of halides, 0.10 eV (9%) for 13 gaseous dimers and adducts, 0.31 eV (33%) for 9 gas reactions that each exchange two to four F for Cl (half of it from InF₃ alone) and 0.33 eV (35%) for 4 reactions that form gaseous acetylacetonates. In the first two groups its values mostly lie above the enthalpies. On r²SCAN+rVV10's structures the four shares were 4, 8, 50 and 52% in HSE06-D3(BJ); 11, 10, 39 and 46% in rev-vdW-DF2; 43, 42, 41 and 53% in RPBE; 4, 5, 35 and 24% in ωB97M-V.", "Energies are electronic ones, extrapolated to no smearing, with no zero-point, thermal or entropy terms and no spin–orbit coupling. They hold for this slab and coverage, and the slab's size wasn't varied for this case.", "Products in which the halogen has also taken the site of one of the surface's O weren't sought, so the series leave out the few that turned up. "], "doubts": ["Some of these results are doubtful; see the notes after them."], "reacting_bonds": {"site_and_mechanism": "B goes to a bridging O that isn't bonded to that Ti atom", "bonds_to_form": ["F128–Ti98", "B127–O125"], "bonds_to_break": ["B127–F128"]}, "outcome": "No barrier was found along this path. DFT followed it downhill to the reacted state. It starts 0.22 eV below the reactants apart, with the gas's nearest atom 3.2 Å from one of the surface's. That took a rough scan of the bonds' lengths out of a shallow minimum, which rose by no more than 0.01 eV. The gas can also stay whole, as the adsorbed complex, and the barrier from that is unknown.", "values": [{"quantity": "barrier from the path's start to its end", "definition": "No saddle was found, in r²SCAN+rVV10. The other methods didn't test that.", "eV": {"r²SCAN+rVV10": 0.0}}, {"quantity": "adsorption energy", "definition": "The energy of the adsorbed complex less that of the reactants apart. It's negative where the gas binds. That state is a chemically bound adduct, with B127–O109 formed. Only places near the reacting sites were searched.", "eV": {"r²SCAN+rVV10": -1.14, "HSE06-D3(BJ)": -0.95, "rev-vdW-DF2": -0.8, "RPBE": 0.21, "ωB97M-V": -1.05}, "agreement": "The slab's 4 methods with dispersion agree on the sign, and span 0.34 eV, or 30% of r²SCAN+rVV10's value. RPBE, without dispersion, has the opposite sign to r²SCAN+rVV10.", "zero_point_term_to_add_eV": {"r²SCAN+rVV10": 0.06}}, {"quantity": "reaction energy", "definition": "The energy of the path's end less that of the reactants apart. It's negative where the step releases energy. The product is the minimum in which this path ends, and may not be the lowest.", "eV": {"r²SCAN+rVV10": -1.52, "HSE06-D3(BJ)": -1.46, "rev-vdW-DF2": -1.27, "RPBE": -0.57, "ωB97M-V": -1.58}, "agreement": "The slab's 4 methods with dispersion agree on the sign, and span 0.31 eV, or 20% of r²SCAN+rVV10's value. RPBE, without dispersion, has the same sign as r²SCAN+rVV10.", "zero_point_term_to_add_eV": {"r²SCAN+rVV10": 0.03}}, {"quantity": "reaction energy to the lowest product found", "definition": "The same equation's energy, to the lowest product of a separate search over sites and conformers, which a learned potential proposed and DFT relaxed. No path to that product was calculated. This case's series take this value. Its route or site: B goes to a bridging O that isn't bonded to that Ti atom. In it Ti98 is bonded to F129, O109, O110, O119, O118 and O86; O126 is bonded to B127, Ti108 and Ti107; B127 is bonded to F128, O126 and F130; F129 is bonded to Ti98. r²SCAN+rVV10 chose that product, and in RPBE the path's own is lower.", "eV": {"r²SCAN+rVV10": -1.58, "HSE06-D3(BJ)": -1.46, "rev-vdW-DF2": -1.31, "RPBE": -0.5, "ωB97M-V": -1.63}, "agreement": "The slab's 4 methods with dispersion agree on the sign, and span 0.32 eV, or 20% of r²SCAN+rVV10's value. RPBE, without dispersion, has the same sign as r²SCAN+rVV10."}], "states": {"about": "All of these are r²SCAN+rVV10's, unless a key names another method. An atom's number is its place in the cell, and a bonded neighbour is any atom within about 1.3 times the sum of the covalent radii, which at a saddle can be a mere contact. Energies count from the surface before the step, with any arriving gas far away. Stiff vibrations are the harmonic ones above 1300 cm⁻¹, of the atoms around the reacting bonds alone. A slab's gap and edges are those of the whole thin slab at its k-points, surface states and underside included, so they aren't the material's own. Where a molecule has no bound empty level, its LUMO is a state of its box. The dipole is the whole cell's, and is positive where its positive end is on top. A bond is called parted once it's over a fifth longer than at first, so its atoms can still be bonded neighbours.", "in_order": [{"state": "the surface before the step", "is": "a minimum", "bonded_neighbours_Å": {"Ti98": "O86 1.79, O110 1.94, O109 1.94, O119 1.94, O118 1.94", "O125": "Ti107 1.82, Ti106 1.82"}, "bader_charges_e": {"Ti98": 2.33, "O125": -1.04}, "gap_eV": {"r²SCAN+rVV10": 2.27, "HSE06-D3(BJ)": 3.43}, "band_edges_from_the_vacuum_eV": {"r²SCAN+rVV10": {"highest_filled": -7.53, "lowest_empty": -5.25}, "HSE06-D3(BJ)": {"highest_filled": -8.27, "lowest_empty": -4.84}}, "dipole_e_Å": -0.51}, {"state": "the arriving gas", "is": "a molecule of BF₃", "lengths_Å": {"B127–F128": 1.31}, "stiff_vibrations_per_cm": [1461, 1462], "bonded_neighbours_Å": {"B127": "F129 1.31, F128 1.31, F130 1.31", "F128": "B127 1.31"}, "bader_charges_e": {"B127": 2.51, "F128": -0.83}, "homo_lumo_gap_eV": {"r²SCAN+rVV10": 10.21, "HSE06-D3(BJ)": 11.24}}, {"state": "the adsorbed complex", "is": "a minimum off the path, the lowest that was found with the gas whole, which may lie at another site", "energy_eV": -1.14, "lengths_Å": {"B127–F128": 1.32, "B127–O109": 1.51, "F129–Ti98": 2.13}, "stiff_vibrations_per_cm": [1310], "bonded_neighbours_Å": {"Ti98": "O119 1.84, O86 1.85, O118 1.92, O110 1.95, O109 2.13, F129 2.13", "O109": "B127 1.51, Ti103 2.11, Ti97 2.12, Ti98 2.13", "B127": "F128 1.32, F130 1.45, F129 1.45, O109 1.51", "F128": "B127 1.32", "F129": "B127 1.45, Ti98 2.13"}, "bader_charges_e": {"Ti98": 2.35, "O109": -1.44, "B127": 2.5, "F128": -0.84, "F129": -0.82, "sum over the atoms from the gas": 0.02}, "gap_eV": {"r²SCAN+rVV10": 2.23, "HSE06-D3(BJ)": 3.39}, "dipole_e_Å": -0.8, "other_bonds_since_the_reactants": "Ti97–F130, Ti98–F129 and O109–B127 formed"}, {"state": "the path's start", "is": "no minimum, but the point from which DFT's free relaxation began, as the potential's search placed it", "energy_eV": -0.22, "lengths_Å": {"F128–Ti98": 3.93, "B127–O125": 3.23, "B127–F128": 1.32}}, {"state": "the path's end", "is": "a minimum", "energy_eV": -1.52, "lengths_Å": {"F128–Ti98": 1.77, "B127–O125": 1.36, "B127–F128": 2.65}, "stiff_vibrations_per_cm": [1376, 1419], "bonded_neighbours_Å": {"Ti98": "F128 1.77, O110 1.95, O109 1.95, O119 1.97, O118 1.97, O86 2.20", "O125": "B127 1.36, Ti106 2.06, Ti107 2.06", "B127": "F130 1.32, F129 1.32, O125 1.36", "F128": "Ti98 1.77"}, "bader_charges_e": {"Ti98": 2.4, "O125": -1.49, "B127": 2.48, "F128": -0.62, "sum over the atoms from the gas": 0.18}, "gap_eV": {"r²SCAN+rVV10": 2.26, "HSE06-D3(BJ)": 3.42}, "dipole_e_Å": -0.8, "other_bonds_since_the_reactants": "O86–Ti98 parted"}]}, "structures": {"about": "Positions in Å of the reacting groups and the atoms that hold them, with the vacuum along +z. The minima and saddles are r²SCAN+rVV10's. The slab is periodic in its plane, so two bonded atoms may be printed a cell apart.", "the path's start": "O86 2.39 1.74 12.85; Ti98 2.40 1.73 14.65; Ti106 3.12 -1.76 15.02; Ti107 5.50 -0.02 15.03; O109 0.49 1.84 14.97; O110 2.87 3.58 14.97; O118 1.93 -0.13 14.96; O119 4.31 1.62 14.96; O125 4.31 -0.88 16.10; B127 3.68 0.02 19.14; F128 3.29 1.04 18.41; F129 2.80 -0.83 19.61; F130 4.95 -0.11 19.45", "the path's end": "O86 2.40 1.73 12.85; Ti98 2.41 1.72 15.05; Ti106 3.02 -1.84 14.87; Ti107 5.62 0.06 14.87; O109 0.47 1.82 14.93; O110 2.89 3.60 14.93; O118 1.92 -0.18 14.86; O119 4.37 1.61 14.86; O125 4.26 -0.81 16.16; B127 4.02 -0.49 17.46; F128 2.50 1.59 16.82; F129 3.01 -1.02 18.11; F130 4.84 0.31 18.12"}, "notes_on_the_results": {"doubts": ["Binding on this face swings with the number of layers. On the bare slab, split water is bound about 0.1 eV (8%) more strongly than the mean for six and seven layers, and NH₃ within 2% of it. The slab's highest filled level lies in its lower half, about 0.3 eV inside the upper half's gap."]}, "run_times": ["search for a molecule's low forms with the learned potential OrbMol-v2 (4 atoms): 14 s on 8 vCPUs (AMD EPYC).", "search for the step's paths with the learned potential PET-MAD and D3(BJ) (130 atoms): 2,948 s on 16 vCPUs (AMD EPYC).", "r²SCAN+rVV10 relaxation, with the learned potential PET-MAD choosing the steps, 8 runs (126 to 130 atoms): 50 to 185 s each on 16 vCPUs (AMD EPYC, AMD EPYC 9755, Intel Xeon Platinum 8488C).", "r²SCAN+rVV10 single point, with a search for lower electronic states, 10 runs (126 to 130 atoms): 65 to 270 s each on 16 vCPUs (AMD EPYC, AMD EPYC 9755, Intel Xeon, Intel Xeon 6975P-C).", "r²SCAN+rVV10 relaxation of a molecule in the DFT code, with the learned potential PET-MAD choosing the steps (4 atoms): 31 s on 8 vCPUs (AMD EPYC).", "r²SCAN+rVV10 single point of a molecule in the DFT code, with a search for lower electronic states (4 atoms): 25 s on 8 vCPUs (AMD EPYC).", "r²SCAN+rVV10 search for saddles and their ends in the DFT code, with the learned potential PET-MAD choosing the steps (130 atoms): 302 s on 16 vCPUs (AMD EPYC).", "search for the lowest product with the learned potential PET-MAD and D3(BJ) (130 atoms): 765 s on 16 vCPUs (AMD EPYC).", "rev-vdW-DF2 single point, with a search for lower electronic states, 2 runs (126 to 130 atoms): 53 to 56 s each on 16 vCPUs (AMD EPYC).", "RPBE single point, with a search for lower electronic states, 2 runs (126 to 130 atoms): 35 to 37 s each on 16 vCPUs (AMD EPYC).", "HSE06-D3(BJ) single point, with a search for lower electronic states, 2 runs (126 to 130 atoms): 24 to 26 s each on one H100.", "ωB97M-V single point, with a search for lower electronic states, 2 runs (126 to 130 atoms): 35 to 40 s each on one H100.", "rev-vdW-DF2 single point of a molecule in the DFT code, with a search for lower electronic states (4 atoms): 20 s on 8 vCPUs (AMD EPYC).", "RPBE single point of a molecule in the DFT code, with a search for lower electronic states (4 atoms): 12 s on 8 vCPUs (AMD EPYC).", "HSE06-D3(BJ) single point of a molecule in the DFT code, with a search for lower electronic states (4 atoms): 18 s on 8 vCPUs (AMD EPYC).", "ωB97M-V single point of a molecule in the DFT code, with a search for lower electronic states (4 atoms): 55 s on 8 vCPUs (AMD EPYC).", "rev-vdW-DF2 single points on 2 structures in the DFT code, with a search for lower electronic states (130 atoms): 90 s on 16 vCPUs (AMD EPYC).", "RPBE single points on 2 structures in the DFT code, with a search for lower electronic states (130 atoms): 116 s on 16 vCPUs (AMD EPYC 9755).", "HSE06-D3(BJ) single points on 2 structures in the DFT code, with a search for lower electronic states (130 atoms): 35 s on one H100.", "ωB97M-V single points on 2 structures in the DFT code, with a search for lower electronic states (130 atoms): 85 s on one H100.", "r²SCAN+rVV10 force constants by finite differences in the DFT code, 3 runs (126 to 130 atoms): 490 to 864 s each on 16 vCPUs (AMD EPYC).", "r²SCAN+rVV10 force constants by finite differences in the DFT code (4 atoms): 104 s on 8 vCPUs (AMD EPYC)."]}